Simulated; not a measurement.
{"formula": "C24H16O4", "space_group": "C2", "property": "orbital make-up of the electronic states", "method": {"name": "r²SCAN+rVV10, with Löwdin's projections of the states", "program": "our DFT code", "known_error": "In our tests on 61 crystals, our DFT code and VASP agreed within 0.05 eV on a centre and 1 point on a share nine times in ten, but another choice of orbitals often changes a share by 10 to 60% of itself, and typically moves a centre by 0.1 eV, or by 0.3 for an early metal's d and 0.7 for a metal's p."}, "notes": ["Our DFT code projects the states on free atoms' orbitals, made orthogonal by Löwdin's method, and our own script averages over energy, so counts and shares are approximate.", "A shell's centre is the mean energy of the middle 80% of its filled states, over all its element's atoms, and its marks are the means around their 10% and 90% points. Its count includes its share of the bonds, so a formally empty shell has one too.", "What a shell has below the lowest energy that is counted, as in the 2s bands of N, O and F, is left out, so its count can be short.", "Energies are from the valence-band top, and states are counted down to −12 eV. A shell may have gaps between its marks, so its centre is a mean and needn't be a level. Weight in a distant band can pull a mark far out, and the centre too.", "The shares of the highest filled and the lowest empty state are means over any states that are degenerate with them. Those within 0.3 eV can differ, since a flatter band nearby can outweigh that state.", "The rest of the states lies in shells that aren't named, such as most elements' outer s, or in no orbital, as between the atoms.", "The remaining notes are on the crystal's structure and ground state.", "In a crystal of molecules, the gap in r²SCAN+rVV10 was typically 35 to 45% narrower than by G₀W₀ in our tests."], "values": {"filled_shells": {"C 2p": {"electrons_per_atom": 2.7, "centre_eV": -4.89, "lower_mark_eV": -9.5, "upper_mark_eV": -1.1}, "H 1s": {"electrons_per_atom": 0.7, "centre_eV": -5.48, "lower_mark_eV": -9.8, "upper_mark_eV": -2.8}, "O 2p": {"electrons_per_atom": 4.6, "centre_eV": -3.31, "lower_mark_eV": -6.6, "upper_mark_eV": -0.2}}, "shares_within_0.3_eV_of_the_valence_band_top_percent": {"O 2p": 66, "C 2p": 30, "H 1s": 1, "the rest": 3}, "shares_within_0.3_eV_of_the_conduction_band_bottom_percent": {"C 2p": 76, "O 2p": 16, "H 1s": 4, "the rest": 3}, "shares_of_the_highest_filled_state_percent": {"O 2p": 63, "C 2p": 33, "H 1s": 1, "the rest": 3}, "shares_of_the_lowest_empty_state_percent": {"C 2p": 72, "O 2p": 24, "the rest": 3}}, "structure": {"cell": {"a": 7.924, "b": 6.727, "c": 15.09, "beta": 100.54}, "sites": [["C", "4c", 0.031, 0, 0.2967], ["C", "4c", 0.0354, 0.5285, 0.7567], ["C", "4c", 0.0579, 0.9187, 0.383], ["C", "4c", 0.0671, 0.6649, 0.9151], ["C", "4c", 0.1204, 0.6504, 0.0836], ["C", "4c", 0.1347, 0.6085, 0.8422], ["C", "4c", 0.1343, 0.4014, 0.612], ["C", "4c", 0.1614, 0.4828, 0.6977], ["C", "4c", 0.1712, 0.7445, 0.9999], ["C", "4c", 0.1738, 0.0305, 0.2575], ["C", "4c", 0.1816, 0.1085, 0.1664], ["C", "4c", 0.2229, 0.8688, 0.4279], ["H", "4c", 0.0058, 0.3627, 0.5784], ["H", "4c", 0.0517, 0.8924, 0.5849], ["H", "4c", 0.0973, 0.036, 0.7382], ["H", "4c", 0.1562, 0.493, 0.0886], ["H", "4c", 0.1408, 0.904, 0.0005], ["H", "4c", 0.1953, 0.7158, 0.1446], ["H", "4c", 0.1917, 0.23, -0.002], ["H", "4c", 0.2391, 0.8018, 0.4944], ["O", "4c", 0.0556, 0.1556, 0.1107], ["O", "4c", 0.1193, 0.5012, 0.2637]], "relaxed_in": "r²SCAN+rVV10", "starting_structure": "a measured one from the Crystallography Open Database"}, "ground_state": {"method": "r²SCAN+rVV10", "program": "our DFT code", "energy_above_hull_meV_per_atom": 221, "magnetic_order": "none"}, "notes_on_the_results": {"notes": ["The remaining notes are on the crystal's structure and ground state.", "Its volume ends 7% smaller than in the measured structure from which it began. The calculation leaves out thermal and zero-point expansion."]}, "run_times": {"this_property": ["Our DFT code, r²SCAN+rVV10 single point with density of states (44 atoms, 75 k-points, 484-point k-mesh for the density of states): 1.7 min on 16 vCPUs (Intel Xeon)."]}}